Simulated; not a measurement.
{"material": "C2/m NbSb₂(20-1) on P2₁/m Ir₄Si₅(001)", "family": "joints between two conductors", "design": {"substrate": "Ir4Si5", "film": "NbSb2", "fit": 1}, "method": "One abrupt interface between two stoichiometric slabs in vacuum, at 0 K, with the film strained to the substrate. Indices are on the axes of each space group's standard setting. Each crystal was relaxed beforehand in r²SCAN+rVV10 in VASP. The learned potential PET-MAD ranked its faces and endings, and with D3 chose the arrangement, and but for magnetic metals and some other magnets set the film's thinning and inner displacements and each slab's far face, which DFT holds as they are. r²SCAN+rVV10 in our DFT code (PAW, 480 eV, dipole correction) relaxed up to 6 Å on each side of the interface, and the same atoms of each slab alone, for up to three pairs of endings. The values are those of the pair with the highest work of separation less the cost of its two cuts, which is the potential's less what the bare slabs gain in DFT.", "check_against_measurements": {"summary": "The works were compared with published values for 30 pairs. The 6 pairs of solid elements, whose values rest on estimated surface energies, were 0.27 J/m² off (root mean square), but the 24 of a metal on a carbide, nitride or boride, mostly measured as liquid drops and then raised by 28% (the median by which the solid metals' calculated surface energies exceed their liquids' measured surface tensions), were 1.3 J/m² too high on average, and their differences hardly beat predicting none (1.15 against 1.26 J/m²). The work functions of 41 faces, nearly all of elements, were 0.31 eV off, and 0.11 eV too low on average. Works between other compounds, and the distance, are unchecked. About a fifth of the library was added after this comparison: most of its magnets, ordered alloys and semimetals, every crystal of over 24 atoms, and those with Pr, Nd or a noble gas.", "properties": {"work of separation": {"bar": "missed, with an error in a change of 1.18 J/m², against a bar of 0.45 and 1.44 for predicting no change", "least_change_taken_as_resolved": "1.45 J/m²"}, "contact potential": {"bar": "missed, with an error in a change of 0.41 eV, against a bar of 0.30 and 0.82 for predicting no change", "least_change_taken_as_resolved": "0.45 eV"}}}, "warnings": ["Nothing tests how far the two crystals would react in time, or whether this interface could be grown. Other faces, endings or oxygen contents can give very different values."], "caution": "Some of these results are doubtful; see the notes after them.", "substrate": {"formula": "Ir4Si5", "space_group": "P2_1/m", "lattice_lengths_A": [5.893, 3.611, 12.346], "face": "(001)", "cells_in_the_ending": 1, "outer_planes_before_relaxing": "Si, Si at 1.0 Å, Ir₂ at 1.6 Å, Si at 2.7 Å", "on_the_relaxed_bare_face": "each element's outermost atom lies at a depth of 0.0 Å for Si and 1.4 Å for Ir", "bare_work_function_eV": 4.32}, "film": {"formula": "NbSb2", "space_group": "C2/m", "lattice_lengths_A": [10.262, 3.658, 8.371], "face": "(20-1)", "cells_in_the_ending": 1, "outer_planes_before_relaxing": "Sb, Sb at 0.3 Å, Nb at 1.0 Å, Nb at 2.1 Å", "on_the_relaxed_bare_face": "each element's outermost atom lies at a depth of 0.0 Å for Sb and 1.0 Å for Nb", "note": "The lattice lengths are the unstrained crystal's, and the bare levels the strained film's.", "bare_work_function_eV": 4.92}, "fit": "5 cells of NbSb₂(20-1) on 6 of Ir₄Si₅(001), with [1-12] along [010], in 127.7 Å² and 198 atoms; the film is strained by +0.4% and −4.8% in the plane and +1.6% along its normal", "values": {"work_of_separation_J_per_m2": 1.66, "shortest_distance_across_A": 2.49, "contact_potential_eV": 0.6}, "standard_errors": {"contact_potential_eV": 0.24, "shortest_distance_across_A": 0.01}, "definitions": {"work_of_separation_J_per_m2": "The energy to part the interface into two relaxed slabs, with the film still strained.", "shortest_distance_across_A": "The shortest distance between an atom of the substrate and one of the film.", "contact_potential_eV": "The film's work function less the substrate's, on the bare faces that join.", "standard_errors": "Rough allowances for tied endings, a field in a slab, charge in r²SCAN's bands or a semimetal's gap on the k-mesh. They aren't statistical, and leave out the method's own error."}, "search": ["the learned potential PET-MAD, with D3's dispersion, relaxed 48 placings of 3 pairs of endings, and has a work of separation of 1.91 J/m² for this one", "Ir₄Si₅ ends, before relaxing and in one cell of its face, in Si, Si at 1.0 Å, Ir₂ at 1.6 Å, Si at 2.7 Å", "NbSb₂ ends, before relaxing and in one cell of its face, in Sb, Sb at 0.3 Å, Nb at 1.0 Å, Nb at 2.1 Å"], "other_endings": ["in the same DFT with Ir₄Si₅ ending in Si, Ir at 0.3 Å, Ir at 1.5 Å, Si at 1.9 Å, which ranks 0.03 J/m² behind: contact potential +0.12 eV and work of separation 1.65 J/m², with a bare work function of 4.80 eV for Ir₄Si₅ and Sb–Si nearest across (its joined cell's furthest atom, of Si, moved 0.70 Å)", "in the same DFT with Ir₄Si₅ ending in Ir, Si at 0.3 Å, Si at 1.1 Å, Si at 2.1 Å, which ranks 0.07 J/m² behind: contact potential −0.19 eV and work of separation 1.74 J/m², with a bare work function of 5.11 eV for Ir₄Si₅ and Sb–Ir nearest across (its joined cell's furthest atom, of Si, moved 0.47 Å)", "another pair of endings ties with the first, in this ranking or in the potential's alone, so its values could have come first"], "bonding": "shortest distance across 2.49 Å (Sb–Si, the film's atom first); contacts within 1.17 times their covalent radii and 0.7 Å of both atoms' shortest: Sb–Si 7.0 per nm² at 2.49–2.81 Å, Nb–Si 3.1 per nm² at 2.58–2.73 Å, Sb–Ir 2.3 per nm² at 2.77–2.97 Å", "structure": {"cell_A": [[-7.223, 0.0, 0.0], [-3.611, -17.68, 0.0], [0.0, 0.0, 40.32]], "symbols": "Si Ir Ir Si Si Si Ir Ir Si Si Ir Ir Si Si Ir Ir Si Si Si Ir Ir Si Si Si Ir Ir Si Si Ir Ir Si Si Ir Ir Si Si Si Ir Ir Si Si Si Ir Ir Si Si Ir Ir Si Si Ir Ir Si Si Si Ir Ir Si Si Si Ir Ir Si Si Ir Ir Si Si Ir Ir Si Si Si Ir Ir Si Si Si Ir Ir Si Si Ir Ir Si Si Ir Ir Si Si Si Ir Ir Si Si Si Ir Ir Si Si Ir Ir Si Si Ir Ir Si Si Sb Sb Nb Nb Sb Sb Sb Sb Nb Nb Sb Sb Sb Sb Nb Nb Sb Sb Sb Sb Nb Nb Sb Sb Sb Sb Nb Nb Sb Sb Sb Sb Nb Nb Sb Sb Sb Sb Nb Nb Sb Sb Sb Sb Nb Nb Sb Sb Sb Sb Nb Nb Sb Sb Sb Sb Nb Nb Sb Sb Sb Sb Nb Nb Sb Sb Sb Sb Nb Nb Sb Sb Sb Sb Nb Nb Sb Sb Sb Sb Nb Nb Sb Sb Sb Sb Nb Nb Sb Sb", "substrate_atoms": 108, "positions_from_the_learned_potential_A": [[-4.51, -11.29, 7.02], [-6.32, -6.83, 7.38], [-4.52, -9.33, 8.44], [-6.32, -10.86, 8.79], [-6.32, -7.65, 9.54], [-4.51, -10.34, 10.56], [-6.32, -11.66, 11.13], [-4.52, -8.08, 11.17], [-6.32, -9.37, 12.24], [-4.52, -6.49, 12.99], [-6.28, -11.08, 14.08], [-4.54, -8.75, 13.86], [-6.33, -7.5, 14.8], [-4.44, -10.27, 15.68], [-5.83, -11.65, 17.06], [-4.39, -8.03, 16.57], [-6.32, -9.17, 17.37], [-4.49, -6.25, 18.21], [-4.51, -5.39, 7.02], [-6.32, -0.93, 7.38], [-4.52, -3.44, 8.44], [-6.32, -4.97, 8.79], [-6.32, -1.75, 9.54], [-4.51, -4.45, 10.56], [-6.32, -5.77, 11.13], [-4.52, -2.19, 11.17], [-6.32, -3.48, 12.24], [-4.49, -0.59, 13.02], [-6.33, -5.22, 13.89], [-4.49, -2.88, 13.84], [-6.3, -1.59, 14.73], [-4.56, -4.58, 15.6], [-6.36, -5.92, 16.61], [-4.6, -2.39, 16.52], [-6.46, -3.68, 17.41], [-5.3, -1.42, 18.44], [-8.13, -11.29, 7.02], [-2.71, -6.83, 7.38], [-8.13, -9.33, 8.44], [-2.71, -10.86, 8.79], [-2.71, -7.65, 9.54], [-8.12, -10.34, 10.56], [-2.71, -11.66, 11.13], [-8.13, -8.08, 11.17], [-2.71, -9.37, 12.24], [-8.13, -6.5, 12.98], [-2.78, -11.13, 13.85], [-8.1, -8.78, 13.85], [-2.71, -7.48, 14.75], [-8.19, -10.5, 15.49], [-2.77, -11.71, 16.57], [-8.38, -8.31, 16.56], [-2.9, -9.42, 17.81], [-8.19, -6.49, 17.99], [-8.13, -5.39, 7.02], [-2.71, -0.93, 7.38], [-0.9, -3.44, 8.44], [-2.71, -4.97, 8.79], [-2.71, -1.75, 9.54], [-8.12, -4.45, 10.56], [-2.71, -5.77, 11.13], [-0.9, -2.19, 11.17], [-2.71, -3.48, 12.24], [-0.9, -0.56, 13.03], [-2.71, -5.23, 13.87], [-0.93, -2.85, 13.84], [-2.74, -1.56, 14.92], [-8.13, -4.58, 15.56], [-2.72, -5.79, 16.56], [-0.91, -2.32, 16.52], [-2.71, -3.54, 17.36], [-0.83, -0.49, 17.89], [-4.51, -17.18, 7.02], [-6.32, -12.72, 7.38], [-4.52, -15.23, 8.44], [-6.32, -16.76, 8.79], [-6.32, -13.54, 9.54], [-4.51, -16.24, 10.56], [-6.32, -17.55, 11.13], [-4.52, -13.97, 11.17], [-6.32, -15.27, 12.24], [-4.56, -12.45, 13.03], [-6.32, -17.01, 14.03], [-4.61, -14.68, 13.94], [-6.19, -13.27, 15.16], [-4.45, -16.44, 15.72], [-6.48, -17.6, 16.94], [-4.18, -14.2, 16.66], [-6.05, -15.31, 17.51], [-3.73, -12.73, 18.42], [-8.13, -17.18, 7.02], [-2.71, -12.72, 7.38], [-8.13, -15.23, 8.44], [-9.93, -16.76, 8.79], [-9.93, -13.54, 9.54], [-8.12, -16.24, 10.56], [-9.93, -17.55, 11.13], [-8.13, -13.97, 11.17], [-9.93, -15.27, 12.24], [-8.09, -12.35, 13.06], [-9.89, -16.97, 13.93], [-7.94, -14.56, 14.08], [-9.92, -13.43, 14.76], [-8.1, -16.21, 15.76], [-6.14, -0.03, 16.66], [-7.96, -14.07, 17.07], [-9.76, -15.6, 17.85], [-8.03, -11.7, 17.74], [-2.09, -6.94, 33.3], [-5.35, -5.95, 33.03], [-7.03, -8.22, 32.18], [-3.22, -5.37, 31.05], [-4.87, -7.6, 30.48], [-8.12, -6.66, 30.09], [-2.37, -8.85, 28.12], [-5.62, -7.88, 27.79], [-7.98, -6.6, 27.14], [-3.51, -7.3, 25.96], [-5.87, -6.02, 25.3], [-8.4, -8.58, 24.99], [-3.36, -7.26, 23.01], [-6.62, -6.33, 22.62], [-8.22, -8.61, 22.1], [-4.53, -5.78, 20.84], [-6.15, -8.09, 20.0], [-2.11, -6.98, 20.15], [-8.6, -10.48, 33.3], [-4.63, -9.49, 33.03], [-6.31, -11.76, 32.18], [-2.5, -8.91, 31.05], [-4.15, -11.14, 30.48], [-7.4, -10.2, 30.09], [-8.87, -12.38, 28.12], [-4.9, -11.42, 27.79], [-7.26, -10.13, 27.14], [-2.78, -10.83, 25.96], [-5.14, -9.55, 25.3], [-7.68, -12.12, 24.99], [-2.63, -10.8, 23.02], [-5.84, -9.87, 22.62], [-7.51, -12.09, 22.02], [-3.72, -9.27, 20.8], [-5.47, -11.36, 19.88], [-8.67, -10.58, 20.0], [-7.87, -14.01, 33.3], [-3.9, -13.02, 33.03], [-5.59, -15.29, 32.18], [-9.0, -12.45, 31.05], [-3.42, -14.68, 30.48], [-6.68, -13.73, 30.09], [-8.15, -15.92, 28.12], [-4.18, -14.96, 27.79], [-6.54, -13.67, 27.14], [-9.29, -14.37, 25.96], [-4.42, -13.09, 25.3], [-6.96, -15.65, 24.99], [-9.17, -14.28, 23.0], [-5.22, -13.39, 22.66], [-6.89, -15.57, 21.98], [-3.19, -12.74, 20.92], [-4.8, -15.02, 20.0], [-8.15, -13.98, 19.8], [-7.15, -17.55, 33.3], [-10.41, -16.56, 33.03], [-1.25, -1.15, 32.18], [-8.28, -15.98, 31.05], [-6.31, -0.53, 30.48], [-5.95, -17.27, 30.09], [-3.81, -1.78, 28.12], [-7.07, -0.81, 27.79], [-5.82, -17.21, 27.14], [-4.95, -0.22, 25.96], [-3.7, -16.63, 25.3], [-2.62, -1.51, 24.99], [-4.83, -0.11, 22.99], [-4.5, -16.79, 22.64], [-2.5, -1.42, 22.03], [-9.6, -16.19, 20.8], [-0.39, -0.82, 20.29], [-7.23, -17.52, 19.79], [-2.82, -3.41, 33.3], [-6.07, -2.42, 33.03], [-7.76, -4.68, 32.18], [-3.95, -1.84, 31.05], [-5.59, -4.07, 30.48], [-1.62, -3.12, 30.09], [-3.09, -5.31, 28.12], [-6.35, -4.35, 27.79], [-1.48, -3.06, 27.14], [-4.23, -3.76, 25.96], [-6.59, -2.48, 25.3], [-1.9, -5.05, 24.99], [-4.09, -3.72, 23.0], [-7.35, -2.77, 22.67], [-1.74, -4.96, 22.06], [-5.24, -2.06, 20.93], [-6.78, -4.33, 20.02], [-2.99, -3.5, 19.94]], "relaxed_positions_A": [[-4.51, -11.29, 7.02], [-6.32, -6.83, 7.38], [-4.52, -9.33, 8.44], [-6.32, -10.86, 8.79], [-6.32, -7.65, 9.54], [-4.51, -10.34, 10.56], [-6.32, -11.66, 11.13], [-4.52, -8.08, 11.17], [-6.32, -9.37, 12.24], [-4.52, -6.47, 13.01], [-6.25, -11.08, 14.04], [-4.56, -8.74, 13.86], [-6.31, -7.45, 14.8], [-4.53, -10.28, 15.64], [-5.84, -11.69, 17.06], [-4.56, -8.12, 16.6], [-6.55, -9.2, 17.43], [-4.52, -6.36, 18.29], [-4.51, -5.39, 7.02], [-6.32, -0.93, 7.38], [-4.52, -3.44, 8.44], [-6.32, -4.97, 8.79], [-6.32, -1.75, 9.54], [-4.51, -4.45, 10.56], [-6.32, -5.77, 11.13], [-4.52, -2.19, 11.17], [-6.32, -3.48, 12.24], [-4.48, -0.56, 13.05], [-6.35, -5.2, 13.9], [-4.5, -2.86, 13.84], [-6.31, -1.58, 14.79], [-4.5, -4.53, 15.51], [-6.24, -5.88, 16.64], [-4.54, -2.4, 16.57], [-6.46, -3.65, 17.39], [-5.28, -1.41, 18.47], [-8.13, -11.29, 7.02], [-2.71, -6.83, 7.38], [-8.13, -9.33, 8.44], [-2.71, -10.86, 8.79], [-2.71, -7.65, 9.54], [-8.12, -10.34, 10.56], [-2.71, -11.66, 11.13], [-8.13, -8.08, 11.17], [-2.71, -9.37, 12.24], [-8.12, -6.52, 13.01], [-2.79, -11.11, 13.86], [-8.07, -8.77, 13.92], [-2.72, -7.53, 14.76], [-8.13, -10.61, 15.39], [-2.79, -11.57, 16.6], [-8.89, -8.75, 16.73], [-3.35, -9.45, 18.18], [-8.17, -6.74, 17.71], [-8.13, -5.39, 7.02], [-2.71, -0.93, 7.38], [-0.9, -3.44, 8.44], [-2.71, -4.97, 8.79], [-2.71, -1.75, 9.54], [-8.12, -4.45, 10.56], [-2.71, -5.77, 11.13], [-0.9, -2.19, 11.17], [-2.71, -3.48, 12.24], [-0.89, -0.61, 13.04], [-2.67, -5.23, 13.88], [-0.93, -2.86, 13.9], [-2.73, -1.56, 14.89], [-8.16, -4.66, 15.64], [-2.86, -5.9, 16.6], [-1.01, -2.39, 16.58], [-2.75, -3.66, 17.44], [-0.83, -0.54, 17.92], [-4.51, -17.18, 7.02], [-6.32, -12.72, 7.38], [-4.52, -15.23, 8.44], [-6.32, -16.76, 8.79], [-6.32, -13.54, 9.54], [-4.51, -16.24, 10.56], [-6.32, -17.55, 11.13], [-4.52, -13.97, 11.17], [-6.32, -15.27, 12.24], [-4.55, -12.45, 13.03], [-6.25, -16.99, 14.03], [-4.59, -14.67, 13.91], [-6.21, -13.28, 15.1], [-4.45, -16.39, 15.7], [-6.49, -17.6, 17.0], [-4.26, -14.11, 16.62], [-5.99, -15.36, 17.6], [-3.65, -12.77, 18.42], [-8.13, -17.18, 7.02], [-2.71, -12.72, 7.38], [-8.13, -15.23, 8.44], [-9.93, -16.76, 8.79], [-9.93, -13.54, 9.54], [-8.12, -16.24, 10.56], [-9.93, -17.55, 11.13], [-8.13, -13.97, 11.17], [-9.93, -15.27, 12.24], [-8.1, -12.34, 13.05], [-9.92, -16.97, 13.92], [-7.97, -14.56, 14.09], [-9.94, -13.39, 14.78], [-8.04, -16.32, 15.63], [-6.13, 0.03, 16.71], [-7.83, -14.06, 17.09], [-9.74, -15.41, 17.45], [-8.03, -11.72, 17.78], [-2.12, -7.13, 33.38], [-5.38, -6.14, 33.1], [-7.06, -8.41, 32.26], [-3.25, -5.56, 31.13], [-4.9, -7.79, 30.56], [-8.15, -6.85, 30.17], [-2.39, -9.03, 28.19], [-5.65, -8.07, 27.87], [-8.01, -6.78, 27.22], [-3.53, -7.48, 26.04], [-5.89, -6.2, 25.38], [-8.43, -8.77, 25.06], [-3.37, -7.43, 23.05], [-6.62, -6.48, 22.66], [-8.23, -8.74, 22.15], [-4.52, -5.94, 20.88], [-6.15, -8.24, 20.04], [-2.04, -7.14, 20.09], [-8.62, -10.66, 33.38], [-4.65, -9.67, 33.1], [-6.34, -11.94, 32.26], [-2.53, -9.1, 31.13], [-4.17, -11.33, 30.56], [-7.43, -10.38, 30.17], [-8.89, -12.57, 28.19], [-4.93, -11.61, 27.87], [-7.29, -10.32, 27.22], [-2.81, -11.02, 26.04], [-5.17, -9.74, 25.38], [-7.71, -12.3, 25.06], [-2.64, -10.98, 23.08], [-5.87, -10.02, 22.67], [-7.53, -12.28, 22.05], [-3.73, -9.43, 20.88], [-5.45, -11.54, 19.94], [-8.66, -10.74, 20.09], [-7.9, -14.2, 33.38], [-3.93, -13.21, 33.1], [-5.62, -15.48, 32.26], [-9.03, -12.63, 31.13], [-3.45, -14.86, 30.56], [-6.7, -13.92, 30.17], [-8.17, -16.1, 28.19], [-4.21, -15.14, 27.87], [-6.56, -13.86, 27.22], [-9.31, -14.55, 26.04], [-4.45, -13.28, 25.38], [-6.98, -15.84, 25.06], [-9.19, -14.49, 23.05], [-5.21, -13.54, 22.68], [-6.87, -15.73, 22.05], [-3.16, -12.91, 20.95], [-4.77, -15.19, 20.08], [-8.16, -14.21, 19.84], [-7.18, -17.73, 33.38], [-10.43, -16.74, 33.1], [-1.28, -1.33, 32.26], [-8.31, -16.17, 31.13], [-6.34, -0.72, 30.56], [-5.98, -17.45, 30.17], [-3.84, -1.96, 28.19], [-7.09, -1.0, 27.87], [-5.84, -17.39, 27.22], [-4.98, -0.41, 26.04], [-3.73, -16.81, 25.38], [-2.65, -1.7, 25.06], [-4.84, -0.3, 23.06], [-4.51, -17.0, 22.71], [-2.52, -1.62, 22.09], [-9.6, -16.42, 20.91], [-0.4, -1.01, 20.33], [-7.19, -17.67, 19.89], [-2.84, -3.59, 33.38], [-6.1, -2.6, 33.1], [-7.78, -4.87, 32.26], [-3.97, -2.02, 31.13], [-5.62, -4.25, 30.56], [-1.65, -3.31, 30.17], [-3.12, -5.5, 28.19], [-6.37, -4.53, 27.87], [-1.51, -3.25, 27.22], [-4.26, -3.95, 26.04], [-6.62, -2.67, 25.38], [-1.93, -5.23, 25.06], [-4.1, -3.89, 23.06], [-7.35, -2.95, 22.69], [-1.75, -5.14, 22.09], [-5.24, -2.21, 20.96], [-6.77, -4.47, 20.05], [-2.99, -3.64, 20.02]], "largest_force_eV_per_A": 0.056}, "notes_on_the_results": {"warnings": ["NbSb₂ has few states at its Fermi level, which its faces, strain or doping can therefore move, and it's calculated without spin–orbit coupling.", "The joined cell has rearranged, moving an atom of Si in Ir₄Si₅ by 1.2 Å, and another search could end elsewhere."]}, "run_times": ["structure search with the learned potential PET-MAD and D3 (198 atoms): 507 s on 16 vCPUs (AMD EPYC).", "r²SCAN+rVV10 relaxation of a slab in our DFT code, 7 runs (90 to 198 atoms): 141 to 1,864 s each on 16 vCPUs (Intel Xeon).", "r²SCAN+rVV10 single point of a slab in our DFT code, 3 runs (198 atoms): 657 to 1,038 s each on 60 vCPUs (Intel Xeon).", "r²SCAN+rVV10 single point of a slab in our DFT code, 4 runs (90 to 108 atoms): 236 to 477 s each on 16 vCPUs (Intel Xeon)."]}